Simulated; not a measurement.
{"formula": "Ti15VO24", "space_group": "P1", "property": "relaxed structure and formation energy", "method": {"name": "r²SCAN+U (U = 1.4 eV on Ti and 1 eV on V)", "program": "dft", "known_error": "On oxides and halides with a U in our tests, it missed measured formation enthalpies by 0.03 eV per atom and volumes by 1% on average. Its competing phases and elements may have used any of our builds. Put on one zero, their energies agreed within 0.13 meV per atom in nine of ten, but about one magnetic run in fifty ended in another state."}, "notes": ["A learned potential took the relaxation's first steps, and DFT finished it. No distortion of lower symmetry was looked for, except any that an order of spins or orbitals brings, so the crystal may be unstable against one.", "The hull is built from a list of measured and predicted phases of these elements, in the same method. Most of those were relaxed by a learned potential and then loosely by DFT, which in a few left the potential's cell as it was.", "The energies of the metals with a U, and of O₂, F₂ and Cl₂, each have a shift that is fitted to measured formation enthalpies.", "A label such as Ti1 counts that element's sites, in the structure's order.", "The formation energy is relative to Ti's fitted energy, V's fitted energy and O₂'s fitted energy.", "Our list of phases has no other structure of this formula, so none was compared.", "The relaxed crystal is itself among the listed phases, one from the Materials Project.", "In our tests on oxides, the gap in r²SCAN with a U missed measured ones by 0.5 eV on average, and was about as often too wide as too narrow.", "r²SCAN+U can choose the wrong magnetic order, or give one to a crystal that really has none."], "caution": "Some of these results are doubtful; see the notes after them.", "structure": {"cell": {"a": 5.546, "b": 9.172, "c": 9.155, "alpha": 68.47, "beta": 85.46, "gamma": 84.95}, "sites": [["Ti", "1a", 0, 0, 0], ["Ti", "1a", -0.0115, 0.2507, 0.2552], ["Ti", "1a", 0.3886, 0.3569, 0.353], ["Ti", "1a", 0.41, 0.857, 0.8533], ["Ti", "1a", 0.3963, 0.1052, 0.1027], ["Ti", "1a", 0.4117, 0.6023, 0.6018], ["Ti", "1a", 0.505, 0.7507, 0.2539], ["Ti", "1a", 0.5043, 0.2507, 0.748], ["Ti", "1a", 0.5021, 0.4987, 0.0011], ["Ti", "1a", 0.4941, 1.004, 0.5054], ["Ti", "1a", 0.9056, 0.6048, 0.1023], ["Ti", "1a", 0.9033, 0.1062, 0.602], ["Ti", "1a", 0.9101, 0.3565, 0.8516], ["Ti", "1a", 0.9032, 0.851, 0.3528], ["Ti", "1a", 1.0051, 0.7539, 0.7536], ["V", "1a", 0.007, 0.5047, 0.5084], ["O", "1a", 0.055, 0.8007, 0.9529], ["O", "1a", 0.0375, 0.2126, 0.0446], ["O", "1a", 0.0411, 0.296, 0.4612], ["O", "1a", 0.0622, 0.7049, 0.563], ["O", "1a", 0.1918, 0.4573, 0.1473], ["O", "1a", 0.2035, 0.9102, 0.1971], ["O", "1a", 0.2091, 0.9555, 0.6471], ["O", "1a", 0.1952, 0.3958, 0.7184], ["O", "1a", 0.3694, 0.649, 0.8092], ["O", "1a", 0.3396, 0.1584, 0.3018], ["O", "1a", 0.3599, 0.0484, 0.8974], ["O", "1a", 0.3614, 0.5541, 0.3956], ["O", "1a", 0.5629, 0.6983, 0.0519], ["O", "1a", 0.5477, 0.8035, 0.4569], ["O", "1a", 0.5455, 0.2074, 0.5563], ["O", "1a", 0.547, 0.2937, 0.9554], ["O", "1a", 0.6958, 0.4548, 0.6609], ["O", "1a", 0.7001, 0.3953, 0.2036], ["O", "1a", 0.7115, 0.9071, 0.7059], ["O", "1a", 0.695, 0.9507, 0.1507], ["O", "1a", 0.8629, 0.542, 0.8997], ["O", "1a", 0.8606, 0.6588, 0.3003], ["O", "1a", 0.8429, 0.0465, 0.4005], ["O", "1a", 0.8637, 0.1522, 0.8073]], "relaxed_in": "r²SCAN+U (U = 1.4 eV on Ti and 1 eV on V)", "before_relaxation": {"source": "a calculated one from the Materials Project", "space_group": "P1", "cell": {"a": 5.473, "b": 9.043, "c": 9.045, "alpha": 68.48, "beta": 85.24, "gamma": 85.25}, "sites": [["Ti", "1a", 0, 0, 0], ["Ti", "1a", 0.0002, 0.2494, 0.2491], ["Ti", "1a", 0.3767, 0.3451, 0.3473], ["Ti", "1a", 0.3799, 0.8439, 0.8447], ["Ti", "1a", 0.3807, 0.0951, 0.0946], ["Ti", "1a", 0.3835, 0.5938, 0.5961], ["Ti", "1a", 0.5002, 0.7495, 0.2499], ["Ti", "1a", 0.5009, 0.248, 0.7503], ["Ti", "1a", 0.5008, 0.4983, 0.0005], ["Ti", "1a", 0.5012, 0.9996, 0.4989], ["Ti", "1a", 0.879, 0.5948, 0.0961], ["Ti", "1a", 0.8818, 0.0945, 0.5936], ["Ti", "1a", 0.8817, 0.3467, 0.8417], ["Ti", "1a", 0.8829, 0.8408, 0.3459], ["Ti", "1a", 0.9995, 0.7492, 0.7499], ["V", "1a", 0.0028, 0.4997, 0.5006], ["O", "1a", 0.0322, 0.797, 0.9545], ["O", "1a", 0.0336, 0.2052, 0.0459], ["O", "1a", 0.0344, 0.2914, 0.4553], ["O", "1a", 0.0337, 0.7048, 0.5491], ["O", "1a", 0.1893, 0.4543, 0.1408], ["O", "1a", 0.1905, 0.8911, 0.204], ["O", "1a", 0.1904, 0.9532, 0.6405], ["O", "1a", 0.1944, 0.3883, 0.7058], ["O", "1a", 0.3457, 0.6392, 0.7983], ["O", "1a", 0.3472, 0.1412, 0.2967], ["O", "1a", 0.3478, 0.046, 0.8908], ["O", "1a", 0.3509, 0.5483, 0.39], ["O", "1a", 0.5322, 0.7037, 0.0477], ["O", "1a", 0.5334, 0.7966, 0.4542], ["O", "1a", 0.5339, 0.2029, 0.5477], ["O", "1a", 0.5359, 0.296, 0.9538], ["O", "1a", 0.6845, 0.4535, 0.6435], ["O", "1a", 0.6896, 0.3893, 0.2054], ["O", "1a", 0.69, 0.8891, 0.7041], ["O", "1a", 0.6904, 0.954, 0.1414], ["O", "1a", 0.847, 0.5469, 0.8905], ["O", "1a", 0.8482, 0.6429, 0.292], ["O", "1a", 0.8491, 0.0461, 0.3894], ["O", "1a", 0.8494, 0.1399, 0.7962]]}}, "values": {"formation_energy_eV_per_atom": -3.106, "energy_above_hull_meV_per_atom": 9, "band_gap_eV": 0.9, "density_g_per_cm3": 4.44, "volume_Å3_per_atom": 10.77, "magnetic_order": "antiferromagnetic", "kind_of_order_is_decided_in_this_method": false, "net_moment_μB_per_formula_unit": 0.0, "dimensions_of_bonding": 3, "is_polar": true, "nearest_neighbours_Å": {"Ti–O": 1.89, "V–O": 2.09}, "neighbours": {"Ti1, Ti2, Ti3, Ti4, Ti5, Ti6, Ti7, Ti8, Ti9, Ti10, Ti11, Ti12, Ti14 and Ti15": "6 O at 1.93 to 2.21 Å [TiO₆ octahedron, uneven bonds, angles 78 to 104°]", "Ti13": "6 O at 1.89 to 2.19 Å [TiO₆ octahedron, uneven bonds, angles 77 to 102°]", "V": "6 O at 2.09 to 2.15 Å [VO₆ octahedron, angles 80 to 101°]", "O1, O2, O5, O6, O7, O9, O10, O11, O13, O14, O15, O16, O18, O19, O20, O21, O23 and O24": "4 Ti at 1.90 to 2.19 Å", "O3, O4, O8, O12, O17 and O22": "3 Ti at 1.89 to 2.21 Å and 1 V at 2.09 to 2.15 Å"}, "shortest_distances_of_other_pairs_Å": {"Ti–V": 2.79, "Ti–Ti": 2.8}, "lowest_mixture_of_other_formulas": [{"formula": "Ti2O3", "space_group": "Immm", "share_of_atoms": 0.875, "formation_energy_eV_per_atom": -3.146, "structure_is_from": "OQMD"}, {"formula": "TiVO3", "space_group": "R-3", "share_of_atoms": 0.125, "formation_energy_eV_per_atom": -2.905, "structure_is_from": "the Materials Project"}], "energy_above_that_mixture_meV_per_atom": 9}, "notes_on_the_results": {"notes": ["Through its 6 O, each Ti shares faces with 0 to 1 Ti and 0 to 1 V, edges with 2 to 3 Ti and 0 to 1 V, and corners with 7 to 9 Ti (Ti–O–Ti 115 to 138°) and 0 to 2 V. Through its 6 O, V shares a face with 1 Ti, edges with 3 Ti, and corners with 9 Ti.", "The magnetic order is undecided, since the lowest states are too close to rank with confidence.", "The gap depends on the order: in r²SCAN+U and on the same k-points, another state, with a net moment of 1.0 μB per formula unit, has a gap that is 0.08 eV narrower.", "Occupations of the d shells' natural orbitals, out of 1 for each spin, with U = 1.4 eV on Ti and 1 eV on V: Ti1, majority 0.91, 0.25, 0.20, 0.13, 0.11 and minority 0.22, 0.20, 0.12, 0.10, 0.08; Ti2, majority 0.91, 0.25, 0.19, 0.14, 0.11 and minority 0.23, 0.19, 0.12, 0.10, 0.07; Ti3, majority 0.93, 0.24, 0.19, 0.15, 0.14 and minority 0.21, 0.19, 0.12, 0.10, 0.07; Ti4, majority 0.91, 0.24, 0.20, 0.15, 0.13 and minority 0.22, 0.19, 0.11, 0.10, 0.08. Other sites are left out.", "The electrons with a U may settle in several states, and this is the lowest that a search found in this cell.", "Whether the band gap is direct is left open, since the calculated cell, of 80 atoms, is nearly 8 copies of a smaller one, whose bands it folds together."]}, "run_times": {"relaxation_and_ground_state": ["The learned potential PET-OMat, first guess at the structure, which DFT may not use (40 atoms): 8 s on 4 vCPUs (Intel Xeon).", "r²SCAN+U single point, 74 runs: from 18 s (80 atoms, 6 k-points, spin-polarised, light settings) to 16 min (80 atoms, 30 k-points, spin-polarised, light settings) on 16 vCPUs (AMD EPYC), summing to 4.4 h.", "r²SCAN+U search for the lowest filling of the orbitals (40 atoms, 8 k-points, spin-polarised, light settings): 16 min on 4 vCPUs (AMD EPYC).", "r²SCAN+U search for the lowest filling of the orbitals (80 atoms, 4 k-points, spin-polarised, light settings): 73 s on 16 vCPUs (AMD EPYC).", "r²SCAN+U single point (40 atoms, 24 k-points, spin-polarised): 9.0 min on 16 vCPUs (AMD EPYC).", "r²SCAN+U relaxation, 8 runs: from 85 s (40 atoms, 96 k-points, 2 steps) to 33 min (80 atoms, 24 k-points, spin-polarised, 29 steps) on 16 vCPUs (AMD EPYC), summing to 99 min.", "r²SCAN+U single point, 4 runs (80 atoms, spin-polarised, light settings): from 2.8 min to 11 min (both of those: 30 k-points) on 16 vCPUs, summing to 22 min.", "r²SCAN+U relaxation (80 atoms, 24 k-points, spin-polarised, 14 steps): 9.6 min on 16 vCPUs (AMD EPYC 9R45).", "r²SCAN+U single point with band energies, 2 runs (80 atoms, 48 k-points, spin-polarised): 5.5 min (bands at 67 k-points) and 9.5 min (bands at 123 k-points) on 16 vCPUs (AMD EPYC).", "Together these used 112 vCPU-hours."]}}